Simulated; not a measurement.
{"formula": "HfTiPt2", "space_group": "Amm2", "property": "orbital make-up of the electronic states", "method": {"name": "r²SCAN, with Löwdin's projections of the states", "program": "our DFT code", "known_error": "In our tests on 61 crystals, our DFT code and VASP agreed within 0.05 eV on a centre and 1 point on a share nine times in ten, but another choice of orbitals often changes a share by 10 to 60% of itself, and typically moves a centre by 0.1 eV, or by 0.3 for an early metal's d and 0.7 for a metal's p."}, "notes": ["Our DFT code projects the states on free atoms' orbitals, made orthogonal by Löwdin's method, and our own script averages over energy, so counts and shares are approximate.", "A shell's centre is the mean energy of the middle 80% of its filled states, over all its element's atoms, and its marks are the means around their 10% and 90% points. Its count includes its share of the bonds, so a formally empty shell has one too.", "Energies are from the Fermi level, and states are counted down to −12 eV, or −17 for Hf 5d and Ti 3d. A shell may have gaps between its marks, so its centre is a mean and needn't be a level. Weight in a distant band can pull a mark far out, and the centre too.", "Densities of states are of both spins, and are converged to about 5%, except beside narrow peaks and in dips. Those at the Fermi level are averaged over about 0.1 eV, so beside a steep edge they take in its tail.", "The rest of the states lies in shells that aren't named, such as most elements' outer s, or in no orbital, as between the atoms. Most metals' empty p shells aren't projected on, so their neighbours' counts and shares take in part of that weight.", "These states are calculated without spin–orbit coupling, which would split Hf 5d and Pt 5d."], "values": {"filled_shells": {"Hf 5d": {"electrons_per_atom": 3.0, "centre_eV": -3.15, "lower_mark_eV": -5.9, "upper_mark_eV": -0.5}, "Ti 3d": {"electrons_per_atom": 2.8, "centre_eV": -2.18, "lower_mark_eV": -5.3, "upper_mark_eV": -0.3}, "Pt 5d": {"electrons_per_atom": 8.9, "centre_eV": -4.17, "lower_mark_eV": -5.7, "upper_mark_eV": -2.6}}, "states_at_the_fermi_level_per_eV_per_atom": 0.41, "mean_states_per_eV_per_atom_in_ranges_from_the_fermi_level": {"−1.5 to 0 eV": 0.62, "−0.3 to 0 eV": 0.57, "0 to 0.3 eV": 0.38, "0 to 1.5 eV": 1.01}, "shares_at_the_fermi_level_percent": {"Ti 3d": 40, "Hf 5d": 21, "Pt 5d": 13, "the rest": 27}, "states_at_the_fermi_level_per_eV_per_atom_of_its_element": {"Hf 5d": 0.34, "Ti 3d": 0.66, "Pt 5d": 0.11}}, "structure": {"cell": {"a": 4.234, "b": 3.267, "c": 10.133}, "sites": [["Hf", "2a", 0, 0, 0], ["Ti", "2b", 0.5, 0, 0.2866], ["Pt", "2a", 0, 0, 0.7372], ["Pt", "2b", 0.5, 0, 0.5522]], "relaxed_in": "r²SCAN", "starting_structure": "a calculated one from the Open Quantum Materials Database"}, "ground_state": {"method": "r²SCAN", "program": "our DFT code", "energy_above_hull_meV_per_atom": 34, "magnetic_order": "none"}, "notes_on_the_results": {"notes": ["Within 1.5 eV of the Fermi level the density of states, per eV and atom and averaged over about 0.1 eV, is highest (1.59) at +1.30 eV. Within 1.5 eV of the Fermi level it is lowest (0.28) at −1.45 eV."]}, "run_times": {"this_property": ["Our DFT code, r²SCAN single point with density of states (4 atoms, 1,089 k-points, 7,056-point k-mesh for the density of states): 29 s on 16 vCPUs (AMD EPYC)."]}}